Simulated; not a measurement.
{"formula": "Sr2LuRhO6", "space_group": "P2_1/c", "property": "band gap", "method": {"name": "HSE06, without phonons or spin–orbit coupling", "program": "dft", "known_error": "In our one test on a magnet of a 4d or 5d metal HSE06's gap was about 2 eV wider than the measured one, and in 44 magnetic insulators of 3d metals it missed by 0.7 eV on average."}, "notes": ["The least direct gap is taken within one spin.", "HSE06's band edges were sought on its k-mesh, at points where the ground state's bands lie at or near their edges, and where its own levels pointed to a narrower gap. So a place that symmetry doesn't fix is usually taken from those bands, and is only rough.", "Coordinates of k are in the reciprocal axes of the conventional cell.", "The remaining notes are on the crystal's structure and ground state.", "Without a U, r²SCAN can turn an insulating oxide or halide with moments into a metal.", "r²SCAN can give a metal moments that are too large, or that the real one lacks, and can choose the wrong order."], "caution": "Some of these results are doubtful; see the notes after them.", "structure": {"cell": {"a": 5.728, "b": 5.726, "c": 9.887, "beta": 125.11}, "sites": [["Sr", "4e", 0.2563, 0.0269, 0.751], ["Lu", "2a", 0, 0, 0], ["Rh", "2d", 0.5, 0, 0.5], ["O", "4e", 0.2002, 0.0106, 0.2629], ["O", "4e", 0.2651, 0.7073, 0.0326], ["O", "4e", 0.3279, 0.2306, 0.0333]], "relaxed_in": "r²SCAN", "starting_structure": "a guess, made by putting other elements into another crystal's structure, and relaxing or resizing it with learned potentials"}, "values": {"band_gap_eV": 0.83, "gap_type": "indirect", "valence_top_at": "near k = (0, 0.4, 0)", "conduction_bottom_at": "Γ", "least_direct_gap_eV": 1.2, "least_direct_gap_at": "near k = (0, 0, 0.33)"}, "ground_state": {"method": "r²SCAN", "program": "dft", "energy_above_hull_meV_per_atom": 0, "band_gap_eV": 0.0, "magnetic_order": "ferromagnetic"}, "notes_on_the_results": {"notes": ["Both edges belong to the minority spin.", "HSE06 can hold up moments and open a false gap in a compound of a 4d or 5d metal that is really a metal, as many ruthenates and molybdates are.", "The structure was relaxed as a metal's, since r²SCAN leaves it no gap.", "The remaining notes are on the crystal's structure and ground state.", "The ground state leaves out spin–orbit coupling, which is strong on Rh, and can change or remove the moments, and with them the order and any gap."]}, "run_times": {"this_property": ["HSE06 single point with band energies (20 atoms, 75 k-points, bands at 13 k-points, spin-polarised): 5.8 min on 16 vCPUs (Intel Xeon).", "HSE06 single point with band energies (20 atoms, 75 k-points, bands at 13 k-points, spin-polarised): 2.5 min on 32 vCPUs (Intel Xeon).", "PBEsol+U single point, 6 runs (20 atoms, 12 k-points, spin-polarised): 11 to 32 s each on 4 vCPUs (Intel Xeon), summing to 2.6 min.", "PBEsol+U search for the lowest filling of the orbitals (20 atoms, 12 k-points, spin-polarised, light settings): 3.4 min on 4 vCPUs (Intel Xeon).", "Together these used 3.3 vCPU-hours."]}}